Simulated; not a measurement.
{"property": "capture of carriers at a defect's level", "host": "wurtzite GaN", "formula": "GaN", "space_group": "P6_3mc", "defect": "Sc on a site of Ga next to a vacancy of N", "symbol": "Sc_Ga–v_N", "level": "(+3/+2)", "method": "Every value is calculated by DFT, and not measured, in our plane-wave PAW DFT code. Each is under its method's name: the screened hybrid HSE06; DD-r²SCAN, which is r²SCAN with a share of 1/ε∞ = 0.184 of unscreened exact exchange; the middle-range hybrid HISS; or plain r²SCAN, whose gap is too narrow. The cell has 156 sites, on r²SCAN's lattice, with one mean-value k-point and smooth cutoffs centred on 480 eV (HSE06 and HISS) and 510 eV (DD-r²SCAN and r²SCAN). Each charge's start came from a search of many sites, shapes and spins in r²SCAN and HSE06, on an earlier build. HSE06 relaxed those starts. To find two states that a downhill path joins, one charge's structure is then given the other charge and relaxed. Each method relaxed both states at those spins, and followed each along the line through the minima, with closed shells kept unpolarised. Lower electronic states were searched for at both minima's structures, and not at the other points. The points take a looser SCF tolerance than the default, which moved a test's energy by under 0.2 meV. Where the carrier leaves its orbital on the defect, the difference of the two curves is extended as a straight line. Levels have Kumagai and Oba's correction (Phys. Rev. B 89, 195205), and count from that method's own band edges. The ions beyond the cell are added, as a second vibration that a point charge displaces, to the relaxation energies, Huang–Rhys factors, light, barriers and cross-sections. Cross-sections follow Alkauskas, Yan and Van de Walle (Phys. Rev. B 90, 075202), on each method's anharmonic curves. All take HSE06's electron–phonon coupling with the bands within 26 meV of the edge, uncorrected for the cell's charge, and a point charge's Sommerfeld factor at HSE06's harmonic mean mass. That analysis is by our own code. There is no spin–orbit coupling, dispersion term, vibrational entropy or narrowing of the gap by vibrations.", "lab_check": {"result": "This kind missed most of the marks that were set before it was compared with measurements. Only its levels passed. The figures are HSE06's, mostly for Si, Ge and GaN, and no gate oxide or silicon nitride was checked.", "levels": "Passed in HSE06 and DD-r²SCAN, and missed in the other two. 55 of 57 were found, and missed by 0.13 eV on average (10% of the gap), and by up to 0.67. DD-r²SCAN's missed by 0.13, HISS's by 0.18 and r²SCAN's by 0.28. Differences within a host missed by 0.14 eV, which is 90% of their mean size, though those over 0.2 eV had the right sign in 93% of pairs. The only three in oxides (Ga₂O₃ and ZnO) were all about 0.4 eV too shallow (34 to 71% of their depth). HSE06's gaps of GaN and AlN are 8% too narrow, and the other hybrids' 5 to 16% too wide. Oxides' gaps may be further off.", "relaxation_energies": "Missed. 20 were too large by 0.17 eV on average (53% of the measured mean), as an offset and not a factor, and the other hybrids' were larger still. In GaN about 0.07 eV of that comes from how the measured ones are defined. Changes within a host were good to 28%, and those over 0.1 eV had the right sign in 96% of pairs. Ten phonon energies were 37% too low, largely as they leave out the ions beyond the cell.", "light": "Missed. All 16 energies were too low, by 0.45 eV on average (17%; DD-r²SCAN's missed by 12% and HISS's by 11%) and by up to 1.3 in ZnO, though changes over 0.2 eV within a host all had the right sign. Ten widths in GaN were within 11% on average, but their order was unreliable.", "cross_sections": "Missed badly. 30 of 44 got a value. The 16 that release under three times their relaxation energy were off by a median factor of 10, and by up to 10⁵. The other 14 were off by a median factor of about 6,000, and by up to 10¹⁰ or more, nearly all too low, as were all 7 at attractive centres.", "barriers": "Missed. The cross-sections' own had a value for only 11, which missed by 0.02 eV on average, or as much as their size. Of the 16 classical barriers on the curves, 8 were under 0.1 eV, and the rest were 0.12 to 2.3 eV. So a high barrier or a small cross-section here doesn't show that the real capture is slow."}, "known_error": "A random sample, of 69 levels of 25 defects, was repeated in HSE06 in a cell about twice as large, at one k-point. In gaps over 2 eV the levels moved by 0.3% of the gap on average, the relaxation energies by 1.5% of their mean and the barriers by 5% of theirs. In narrower gaps those were 1.3%, 7% and 27%, the last mostly in a few cases. Cross-sections typically moved under twofold, but at worst by over 10⁵ (in Ge). By the later, fuller set of those repeats, about one in nine distances between the minima, and one in seven Huang–Rhys factors, moved by 10% or more. Searching 26 crossings in all coordinates changed their barriers by about 20% of their mean, and lowered 5 by over 0.1 eV. In a small cell, VASP's HSE06 repeated 172 sums of the two relaxation energies to 0.3% of their mean in the wider gaps, and to 0.5% in the narrower. In one more it ended in another electronic state, and was 55% higher. A barrier that rests on an extended curve is rough. Searching 61 defects again, with three times the random moves, found a lower state at 7 of their 183 stable charges (4%).", "definitions": "Q is the mass-weighted distance along the straight line from the higher charge's minimum (x = 0) to the lower's (x = 1). A charge's relaxation energy is its energy at the other's structure above its own minimum. Its phonon energy is from the cell's curvature along Q about that minimum, and its Huang–Rhys factor counts the phonons in its relaxation. A barrier on the curves is the least classical energy at which the two states meet, with the carrier at its band's edge. Tunnelling or a crossing off the line can make a real activation energy far lower, and a repulsive centre's field adds to it. Marcus's is (released − λ)²/4λ, for the mean relaxation energy λ, where the two are within twofold. A capture is inverted if it releases more than the final charge's relaxation energy. Light's energies are vertical ones, between the level and that band's edge. They're given where they lie in the gap and both charges keep the carrier on the defect, and don't show that it glows. A width is at half height, for a Gaussian. It takes one vibration along the line for all those in the cell, and so is narrower than they would give wherever soft and stiff ones both take part. A cross-section is for direct capture by many phonons alone, into one final structure, and is the coefficient over √(3kT/m), with the density-of-states mass. It leaves out capture through excited or hydrogen-like states, other vibrations, Auger capture and light, so a real one can be far larger. The carrier is taken to be in its band, though many oxides trap holes by themselves. A host's atom between the sites, with an empty site beside it, has sometimes just swung aside by about 1 Å, with its bonds whole. A small v is a vacancy.", "notes_with_values_in_HSE06_unless_they_name_another_method": ["Some of these results are doubtful; see the notes after them."], "band_gap_eV": {"HSE06": 3.21, "DD-r²SCAN": 3.69, "HISS": 4.06, "r²SCAN": 2.36}, "level_above_valence_band_eV": {"HSE06": 0.45, "DD-r²SCAN": 0.64, "HISS": 0.91, "r²SCAN": -0.21}, "distance_between_the_minima_u½Å": {"HSE06": 6.23, "DD-r²SCAN": 6.16, "HISS": 5.79, "r²SCAN": 6.5}, "longest_move_of_an_atom_Å": {"HSE06": 0.76, "DD-r²SCAN": 0.75, "HISS": 0.7, "r²SCAN": 0.8}, "part_of_each_relaxation_energy_from_ions_beyond_the_cell_eV": 0.14, "states": [{"charge": 3, "net_spin_μB": 0, "structure_in_HSE06": "One Sc lies 0.77 Å from a 4-fold site of Ga, with 4 N at 2.00 to 2.26 Å. A 4-fold site of N is empty, 2.72 Å from the Sc.", "relaxation_energy_eV": {"HSE06": 0.96, "DD-r²SCAN": 0.99, "HISS": 1.14, "r²SCAN": 0.7}, "phonon_energy_meV": {"HSE06": 27, "DD-r²SCAN": 27, "HISS": 27, "r²SCAN": 26}, "Huang_Rhys_factor": {"HSE06": 32.0, "DD-r²SCAN": 33.0, "HISS": 38.0, "r²SCAN": 23.0}}, {"charge": 2, "net_spin_μB": 1, "structure_in_HSE06": "One Sc lies on a 4-fold site of Ga, with 3 N at 2.02 Å. A 4-fold site of N is empty, 1.96 Å from the Sc.", "relaxation_energy_eV": {"HSE06": 1.07, "DD-r²SCAN": 1.07, "HISS": 1.07, "r²SCAN": 1.07}, "phonon_energy_meV": {"HSE06": 22, "DD-r²SCAN": 22, "HISS": 21, "r²SCAN": 22}, "Huang_Rhys_factor": {"HSE06": 44.0, "DD-r²SCAN": 44.0, "HISS": 45.0, "r²SCAN": 44.0}}], "electron_capture": {"reaction": "Sc_Ga–v_N(+3) + e⁻ → Sc_Ga–v_N(+2)", "centre": "attractive", "energy_released_eV": {"HSE06": 2.76, "DD-r²SCAN": 3.05, "HISS": 3.15, "r²SCAN": 2.57}, "barrier_on_the_curves_eV": {"HSE06": "over 2.5", "DD-r²SCAN": "over 2.5", "HISS": "over 2.5"}, "Marcus's_barrier_eV": {"HSE06": 0.75, "DD-r²SCAN": 0.98, "HISS": 0.94, "r²SCAN": 0.81}, "emitted_light_eV": {"HSE06": 1.69, "DD-r²SCAN": 1.97, "HISS": 2.07, "r²SCAN": 1.51}, "its_width_at_0_K_eV": {"HSE06": 0.34, "DD-r²SCAN": 0.34, "HISS": 0.35, "r²SCAN": 0.33}, "doubts_on_the_cross_section": "An attractive centre often captures much faster through its hydrogen-like states.", "direct_multiphonon_cross_section_at_300_K_cm²": {"HSE06": 1.9e-24, "DD-r²SCAN": "under 1e-24", "HISS": "under 1e-24", "r²SCAN": 1.1e-22}, "in_HSE06": {"coupling_eV_per_u½Å": 0.039, "coupling_taken_at": "Sc_Ga–v_N(+2)", "Sommerfeld_factor_at_300_K": 22.0, "coefficient_at_300_K_cm³_per_s": 5e-17, "cross_section_cm²": {"150 K": "under 1e-24", "450 K": 1e-23}, "its_activation_energy_near_300_K_eV": 0.08}}, "hole_capture": {"reaction": "Sc_Ga–v_N(+2) + h⁺ → Sc_Ga–v_N(+3)", "centre": "repulsive", "energy_released_eV": {"HSE06": 0.45, "DD-r²SCAN": 0.64, "HISS": 0.91, "r²SCAN": -0.21}, "barrier_on_the_curves_eV": {"DD-r²SCAN": 0.08, "HISS": 0.02}, "Marcus's_barrier_eV": {"HSE06": 0.08, "DD-r²SCAN": 0.04, "HISS": 0.01, "r²SCAN": 0.34}, "absorbed_light_that_frees_the_carrier_eV": {"HSE06": 1.52, "DD-r²SCAN": 1.72, "HISS": 1.99, "r²SCAN": 0.86}, "doubts_on_the_cross_section": "The coupling along the line is very weak, as it is where symmetry forbids it, so other vibrations, or a band just past the edge, may carry the capture. A point charge overstates the repulsion of so heavy or weakly screened a carrier.", "direct_multiphonon_cross_section_at_300_K_cm²": {"HSE06": 1.2e-23, "DD-r²SCAN": 3.2e-22, "HISS": 1.7e-21, "r²SCAN": "under 1e-24"}, "its_range_among_the_hybrids_in_decades": 2.2, "in_HSE06": {"coupling_eV_per_u½Å": 0.0006, "coupling_taken_at": "Sc_Ga–v_N(+3)", "Sommerfeld_factor_at_300_K": 7.2e-05, "coefficient_at_300_K_cm³_per_s": 1.2e-16, "cross_section_cm²": {"150 K": "under 1e-24", "450 K": 2.2e-22}, "its_activation_energy_near_300_K_eV": 0.21}}, "agreement_between_methods": {"the_level_lies": {"in the gap's lower half": "HSE06, DD-r²SCAN and HISS", "outside the gap": "r²SCAN"}, "the_lower_barrier_on_the_curves_is": {"the hole's": "HSE06, DD-r²SCAN, HISS and r²SCAN"}, "the_electron's_capture_is": {"inverted": "HSE06, DD-r²SCAN, HISS and r²SCAN"}, "the_hole's_capture_is": {"not inverted": "HSE06, DD-r²SCAN, HISS and r²SCAN"}, "range_of_λ_among_the_hybrids_as_percent_of_its_mean": 9}, "atoms_in_HSE06": {"orbital_that_takes_the_carrier": "By Löwdin's projections at x = 0.43 and one k-point, which can make like atoms differ, it has 15% on Ga1 (mostly p), 15% on Ga3 (mostly p), 15% on Ga2 (mostly p) and 15% on Sc1 (mostly d), and 6% on the half of the atoms that is furthest from the defect.", "bonds_and_near_distances_that_change_most_Å_from_+3_to_+2": ["N4–Sc1 2.256 → 3.195", "Ga1–Sc1 4.146 → 3.394", "Ga2–Sc1 4.145 → 3.394", "Ga3–Sc1 4.145 → 3.395", "N4–Ga7 2.107 → 1.973", "Ga5–N4 2.023 → 1.952", "N4–Ga6 2.022 → 1.952", "N4–Ga4 2.022 → 1.951", "N5–Ga4 1.902 → 1.936"], "shortest_distances_between_a_vacancy's_neighbours_Å": ["Ga–Ga 3.89 → 3.58 (3.18 in the perfect crystal)", "Ga–Ga 3.89 → 3.59 (3.18 in the perfect crystal)", "Ga–Ga 3.90 → 3.59 (3.18 in the perfect crystal)", "Ga–Sc 4.14 → 3.39 (3.18 in the perfect crystal)", "Ga–Sc 4.14 → 3.39 (3.18 in the perfect crystal)", "Ga–Sc 4.15 → 3.39 (3.18 in the perfect crystal)"], "columns": "atom | place at x = 0, in Å from the defect's middle | move to x = 1, in Å | moments at x = 0 and 1, in μB", "nearest_atoms": ["Sc1 | 0.00 0.00 -1.36 | 0.00 0.00 0.76 | 0.00 0.19", "N1 | 0.00 2.00 -1.26 | 0.00 -0.09 0.01 | 0.00 0.00", "N2 | 1.74 -1.00 -1.26 | -0.08 0.04 0.01 | 0.00 0.00", "N3 | -1.74 -1.00 -1.26 | 0.08 0.04 0.01 | 0.00 0.00", "N4 | 0.00 0.00 -3.62 | 0.00 0.00 -0.18 | 0.00 0.00", "Ga1 | 0.00 2.24 2.13 | 0.00 -0.17 -0.04 | 0.00 0.13", "Ga2 | 1.95 -1.12 2.12 | -0.15 0.09 -0.03 | 0.00 0.13", "Ga3 | -1.95 -1.12 2.12 | 0.15 0.09 -0.03 | 0.00 0.13", "Ga4 | -1.72 -0.99 -3.25 | 0.11 0.06 0.04 | 0.00 0.00", "Ga5 | 1.72 -0.99 -3.25 | -0.11 0.06 0.03 | 0.00 0.00", "Ga6 | 0.00 1.99 -3.24 | 0.00 -0.13 0.03 | 0.00 0.00", "N5 | -1.60 -2.79 -3.84 | 0.01 0.03 0.01 | 0.00 0.00", "Ga7 | 0.00 0.00 -5.72 | 0.00 0.00 -0.05 | 0.00 0.00"]}, "curves_in_HSE06": {"columns": "x | Q in u½Å | the cell's energy in eV above its own minimum, of Sc_Ga–v_N(+3) | of Sc_Ga–v_N(+2). Brackets mark a point that the curve leaves out, as one charge's electrons are changing their state there or before it, and a dash one that wasn't obtained.", "points": ["-0.60 | -3.72 | 2.670 | 4.619", "-0.48 | -3.00 | 1.459 | 3.235", "-0.35 | -2.18 | 0.639 | 2.204", "-0.25 | -1.54 | 0.274 | 1.661", "0.00 | 0.00 | 0.000 | 0.925", "0.14 | 0.89 | 0.052 | 0.695", "0.29 | 1.78 | 0.169 | 0.527", "0.43 | 2.67 | 0.306 | 0.385", "0.57 | 3.56 | 0.438 | 0.252", "0.71 | 4.45 | 0.559 | 0.132", "0.86 | 5.34 | 0.677 | 0.038", "1.00 | 6.23 | 0.820 | 0.000", "1.28 | 8.00 | 1.315 | 0.219", "1.46 | 9.08 | (1.842) | 0.630", "1.65 | 10.30 | (2.713) | 1.420", "1.85 | 11.54 | (3.931) | 2.616"]}, "host_crystal": {"primitive_cell_Å": ["3.1839 0.0000 0.0000", "-1.5920 2.7574 0.0000", "0.0000 0.0000 5.1846"], "supercell_matrix": [[3, -1, 1], [-2, -3, 2], [1, -2, -2]], "nearest_image_Å": 12.6, "means_over_directions_in_r²SCAN": {"optical_permittivity": 5.43, "static_permittivity": 9.95, "mean_longitudinal_optical_phonon_meV": 91}, "masses_of_one_band_and_valley_in_HSE06": {"electron": {"density_of_states": 0.2, "harmonic_mean": 0.2}, "hole": {"density_of_states": 1.4, "harmonic_mean": 0.51}}}, "notes_on_the_results": {"notes_with_values_in_HSE06_unless_they_name_another_method": ["This Sc_Ga–v_N(+2) lies 0.13 eV above the lowest that was found at that charge, and so is metastable. The level between the two charges' lowest states is at 0.32 eV from the valence band's edge.", "In the search for starts this pair at +3 lay above its separated parts at every Fermi level, so there it isn't bound, and would last only while they can't move.", "In HSE06, DD-r²SCAN and HISS the bound on the electron's barrier holds only on this straight line. Two parabolas with the mean relaxation energy would cross at under half that height, so a bent path may be far lower.", "In HSE06, DD-r²SCAN, HISS and r²SCAN an atom moves by over 0.6 Å, so one straight vibration describes the change only roughly.", "In r²SCAN the level lies outside the gap, so one of the two charges would give up its carrier to a band."]}, "run_times": ["HSE06 relaxation and search for lower electronic states in our DFT code (155 atoms): 18 s on one H100.", "HSE06 relaxation and search for lower electronic states in our DFT code, 3 runs (155 atoms): 19 to 25 s each on one H200.", "HSE06 in our DFT code: both charges' relaxations, the points of both curves, and the searches for lower electronic states (155 atoms): 200 s on one H200.", "HSE06 relaxation of the perfect supercell, and band edges in the primitive cell, in our DFT code (156 atoms): 19 s on one H200.", "HSE06 electron–phonon couplings with the band edges in our DFT code (155 atoms): 102 s on one H200.", "DD-r²SCAN in our DFT code: both charges' relaxations, the points of both curves, and the searches for lower electronic states (155 atoms): 199 s on one H200.", "DD-r²SCAN relaxation of the perfect supercell, and band edges in the primitive cell, in our DFT code (156 atoms): 17 s on one H200.", "HISS in our DFT code: both charges' relaxations, the points of both curves, and the searches for lower electronic states (155 atoms): 204 s on one H200.", "HISS relaxation of the perfect supercell, and band edges in the primitive cell, in our DFT code (156 atoms): 28 s on one H200.", "r²SCAN in our DFT code: both charges' relaxations, the points of both curves, and the searches for lower electronic states (155 atoms): 868 s on 32 vCPUs (Intel Xeon).", "r²SCAN relaxation of the perfect supercell, and band edges in the primitive cell, in our DFT code (156 atoms): 12 s on one H200."]}